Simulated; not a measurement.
{"film": "amorphous In–Ga–Zn oxide (In:Ga:Zn = 1:3:2)", "defect": "one added H", "series": "Added H atoms in amorphous In–Ga–Zn oxide (In:Ga:Zn = 1:3:2), from site to site", "method": "Plane-wave PAW DFT in our DFT code, at the one k-point (¼, ¼, ¼) and at the film's own fixed lattice. r²SCAN found the structures, with the middle of a smooth cutoff at 330 eV in the searches and then at 540 eV. HSE06, DD-PBE0 and HISS are single points at those structures, at 510 eV. DD-PBE0 has 1/ε∞ = 0.294 of exact exchange, by the film's calculated ε∞, and HISS is a double range-separated hybrid. An even number of electrons was relaxed without spin, and then tested for a lower magnetic state in r²SCAN, but in the hybrids only at saddles with a narrow gap. \"HSE06, relaxed\" is no single point, but has each structure converged again in HSE06. At each charge DFT relaxed starting structures about the site, and for a full shell that stayed there a learned potential proposed more. The lowest form at the site was taken, which needn't be the lowest in the cell. Where hops were searched, it then settled, step by step, into any lower minimum that it reaches with its electrons kept, either over less than 0.2 eV or, if that minimum is no hop away, by a way no higher than its lowest hop. Values are for the settled form unless they say otherwise. H was searched throughout one sphere, of radius 3.5 Å about an O, so its forms lie at different places. At +1 it's a hydroxyl. At −1 it was searched as H⁻ on metal, and separately as a hydroxyl beside two electrons that metals trap within 4.2 Å of the H, and a level takes the lower of those in each method unless it says otherwise. That second search mostly began by drawing two metals together as the O between them made way. It had no learned potential, hops or settling, so how fast its form arises is unknown, and charge 0 wasn't started from it. A hop moves an O or H by over 1.5 Å to another site, or changes what an H is bonded to. It keeps any trapped electrons at every minimum and saddle on its way, and in r²SCAN has a barrier back of at least 0.15 eV. Its barrier is r²SCAN's highest saddle over the start, with no zero-point energy or correction for images. Where it has several, those within 0.1 eV of that one were tested too, and some lower ones, as where its prefactor is large. Its rate adds the waiting time over any of them that lengthens the wait by a quarter or more in some method. An untested one may still be the slowest. A rate is along that one way, and counts no time in any minimum but the start. A hop's end may fall further. A single hop may be undone, so these aren't the activation energies of diffusion. Climbing-image nudged elastic bands (NEBs) ran towards the likeliest neighbouring minima. A saddle was sought at each hump, and any that converged was relaxed down both sides, until saddles, or NEBs with no hump, joined the two ends, or a few rounds had run. The lowest hops found are given, with each sort of end in turn. Rates are from harmonic transition-state theory with quantum modes and no thermal expansion, times Skodje and Truhlar's tunnelling factor for a parabolic barrier. A prefactor is one saddle's rate divided by exp(−barrier/kT), so it includes the zero-point energy, which the barrier leaves out. Every method's rate has r²SCAN's prefactor, in which any other mode within 15 cm⁻¹ of zero counts as 15. The modes are the whole cell's, at the lower cutoff. Structures and charges are r²SCAN's. In, Ga and Zn count as bonded to O within 2.65, 2.35 and 2.5 Å, and to H within 2.45, 2.2 and 2.25. A bond to O is broken or made if it passes that by 0.15 Å on both sides. Coordinates are in Å from the O, the vacant site, the H or the middle of two H.", "film's_making": "The film is modelled by 8 cubic, periodic and stoichiometric cells of 168 atoms, with no surface and no hydrogen of their own. A learned potential cooled each from a melt, at 10 K/ps from 1,900 to 700 K, at no pressure. r²SCAN relaxed the cells to zero pressure, though a cube keeps a shear stress of about 1 GPa, and aged them: it put a vacancy (neutral, and +2) or a proton at each O, or a hydride beside each metal atom, relaxed, undid that and relaxed again, and kept any form that was over 0.04 eV lower with no O–O or metal–metal bond. A wider search can still find lower ones. A sputtered or ALD film isn't made so, and its structure may differ.", "known_errors": "At 34 sites r²SCAN's search was repeated with twice the effort and another seed. Of their 50 lowest barriers, 37 stayed within 0.05 eV. The rest moved by a median of 24%, and three several-fold, mostly as the defect began in another form. At the full cutoff and with opposite finite differences, 12 hops' r²SCAN prefactors moved by 0.08 of a decade (root mean square; 20%), but the harmonic approximation itself wasn't tested. Converged again in cells eight times as large, in r²SCAN at the lower cutoff, 61 barriers moved by 0.10 eV (root mean square; 12% of their mean), and most where the defect rearranges the film widely. Nine more had saddles whose filled level lay over r²SCAN's conduction edge or within 0.3 eV of it, and at least four of those ionised. Even with their electrons kept at the defect, the nine fell by 25% on average (17% in HSE06 at those structures), and two by over 75%. At the same structures, 31 r²SCAN barriers differed in VASP by 0.05 eV (root mean square; 6%). Against the RPA at the same structures, 36 barriers of defects with H were on average 12% lower in r²SCAN, and 7 to 8% in HSE06 and DD-PBE0, while HISS's scattered by 12%. For 24 of bare vacancies, the root mean square difference was 5% in HSE06 and DD-PBE0, 10% in r²SCAN and 14% in HISS. ", "lab_check": "We found no measurement of single hops in a film, or of H⁻'s, so only H⁺'s long-range diffusion was tested. For H⁺ in crystalline In₂O₃, HSE06's diffusivity at 450 °C was 6 times the measured one, within our bar of 30 times, but its activation energy was 44% (0.21 eV) too high, which misses our bar of 25%. In amorphous InGaZnO₄, HSE06's diffusivity (a geometric mean of eight cells) was off from four measured ones by a factor of 12 (from the logarithms' root mean square), within the bar of 30, being about 12 times too low at 100 °C and 19 times too high at 400. Its activation energy was 54% (0.44 eV) over the slope through those four, which misses the bar of 25%, and the other methods' were 46 to 68% over. The search was widened after the first comparison, in which HSE06 had a factor of 14 and 61%. The four are from one study, by way of a later paper's figure, of films rich in H whose ratio we took to be 1:1:1, and don't lie on one line: deuterium's slope up to 200 °C is 0.89 eV, and H's from 300 °C is 1.29. In crystalline ZnO, where we set no bar as measured slopes disagree, HSE06's diffusivity at 300 °C was about 85 times two measured ones, which traps may lower. Models of films' anneals and transistors' drift that were built on like calculations have missed their tests against measurements.", "cell": {"atoms": "In12 Ga36 Zn24 O96", "side_Å": 12.82, "film's_density_g/cm³": 5.48}, "site": "cell 1, site 87, an O that was chosen at random, apart from its cell's others", "charges": [{"charge": "+1", "start": {"hydrogen_is": "a hydroxyl", "hydrogen": [{"nearest_O_Å": 0.983, "next_O_Å": 1.8, "between_those_O_Å": 2.78, "nearest_O's_metals": "Zn at 1.95 Å (5 O), In at 2.10 Å (6 O)", "Bader_charge_e": 0.61}]}, "search": "14 relaxations at neighbouring places, 32 NEBs and 38 saddles", "hops": [{"hop": "the proton moves to another O", "saddles_on_the_way": 3, "at_the_highest": "H turns on its O", "H_moves_Å": [3.22], "film's_change": {"furthest_move": "O by 1.52 Å", "move_over_0.5_Å": "2 O, 1 Ga and 1 Zn", "bonds_broken": "1 In–O and 1 Ga–O", "bonds_made": "1 Ga–O and 2 Zn–O"}, "saddle": {"its_unstable_mode_moves_most": "H", "hydrogen": [{"nearest_O_Å": 0.971, "next_O_Å": 1.93, "between_those_O_Å": 2.77, "nearest_O's_metals": "Zn at 1.96 Å (5 O), In at 2.11 Å (6 O)", "Bader_charge_e": 0.55}], "atoms_within_3.5_Å_of_the_moving_H_xyz": "H 0.00 0.00 0.00; O -0.84 -0.12 -0.48; O 1.28 -0.91 1.13; Zn -0.14 -1.95 -0.36; Ga 1.54 0.88 1.47; In -1.51 1.80 0.08; O -0.07 1.80 1.63; O 1.62 -1.87 -1.52; O 2.36 1.82 0.05; O -0.30 3.09 -1.04; O 0.95 0.54 -3.09; O -0.42 -3.07 1.32", "imaginary_wavenumber_cm⁻¹": 393}, "end": {"hydrogen_is": "a hydroxyl", "hydrogen": [{"nearest_O_Å": 0.987, "next_O_Å": 1.78, "between_those_O_Å": 2.63, "nearest_O's_metals": "Ga at 1.93 Å (4 O), Ga at 2.11 Å (5 O), Zn at 2.39 Å (5 O)", "Bader_charge_e": 0.61}]}, "end_over_the_start_eV": {"r²SCAN": 0.39, "HSE06": 0.41, "DD-PBE0": 0.43, "HISS": 0.48, "HSE06, relaxed": 0.41}, "barrier_eV": {"r²SCAN": 0.82, "HSE06": 0.82, "DD-PBE0": 0.82, "HISS": 0.84, "HSE06, relaxed": 0.83}, "barrier's_range_across_methods": {"eV": 0.02, "percent_of_their_mean": 2}, "zero-point_change_eV": -0.02, "rates": {"100 °C": {"prefactor_THz": 13.0, "log10_of_the_rate_per_second": {"r²SCAN": 2.0, "HSE06": 2.0, "DD-PBE0": 2.0, "HISS": 1.8, "HSE06, relaxed": 1.9}, "range_in_decades": 0.2, "H's_rate_over_D's": 1.4}, "250 °C": {"prefactor_THz": 12.0, "log10_of_the_rate_per_second": {"r²SCAN": 5.2, "HSE06": 5.2, "DD-PBE0": 5.2, "HISS": 5.0, "HSE06, relaxed": 5.1}, "range_in_decades": 0.2, "H's_rate_over_D's": 1.3}, "400 °C": {"prefactor_THz": 13.0, "log10_of_the_rate_per_second": {"r²SCAN": 7.0, "HSE06": 6.9, "DD-PBE0": 6.9, "HISS": 6.8, "HSE06, relaxed": 6.9}, "range_in_decades": 0.1, "H's_rate_over_D's": 1.3}}}, {"hop": "the proton moves to another O", "saddles_on_the_way": 3, "H_moves_Å": [3.72], "film's_change": {"furthest_move": "O by 1.51 Å", "move_over_0.5_Å": "3 O, 1 Ga and 1 Zn", "bonds_broken": "1 In–O, 1 Ga–O and 2 Zn–O", "bonds_made": "1 Ga–O and 2 Zn–O"}, "saddle": {"its_unstable_mode_moves_most": "H", "hydrogen": [{"nearest_O_Å": 1.176, "next_O_Å": 1.27, "between_those_O_Å": 2.44, "nearest_O's_metals": "Ga at 1.92 Å (4 O), Zn at 2.11 Å (4 O), In at 2.35 Å (6 O)", "Bader_charge_e": 0.61}], "atoms_within_3.5_Å_of_the_moving_H_xyz": "H 0.00 0.00 0.00; O -0.42 0.95 -0.56; O 0.41 -1.12 0.44; Zn 1.07 0.04 -1.74; Ga -1.65 1.46 0.83; O 2.36 0.54 -0.27; Ga -1.23 -1.82 1.14; O -2.16 -0.21 1.31; Ga 2.19 -0.98 0.96; O 0.18 -1.09 -3.06; O 0.97 1.59 2.77; O -1.70 -2.85 -0.48; Ga 2.52 2.33 0.13; O 0.96 3.31 0.31; In -0.46 3.21 -1.21", "imaginary_wavenumber_cm⁻¹": 652}, "end": {"hydrogen_is": "a hydroxyl", "hydrogen": [{"nearest_O_Å": 0.982, "next_O_Å": 1.86, "between_those_O_Å": 2.8, "nearest_O's_metals": "Ga at 1.90 Å (5 O), Ga at 1.96 Å (5 O)", "Bader_charge_e": 0.6}]}, "end_over_the_start_eV": {"r²SCAN": 0.84, "HSE06": 0.82, "DD-PBE0": 0.82, "HISS": 0.81, "HSE06, relaxed": 0.82}, "barrier_eV": {"r²SCAN": 1.12, "HSE06": 1.09, "DD-PBE0": 1.1, "HISS": 1.1, "HSE06, relaxed": 1.09}, "barrier's_range_across_methods": {"eV": 0.03, "percent_of_their_mean": 3}, "zero-point_change_eV": -0.09, "rates": {"100 °C": {"prefactor_THz": 19.0, "log10_of_the_rate_per_second": {"r²SCAN": -1.8, "HSE06": -1.4, "DD-PBE0": -1.5, "HISS": -1.6, "HSE06, relaxed": -1.4}, "range_in_decades": 0.4, "H's_rate_over_D's": 3.8}, "250 °C": {"prefactor_THz": 7.1, "log10_of_the_rate_per_second": {"r²SCAN": 2.1, "HSE06": 2.4, "DD-PBE0": 2.3, "HISS": 2.2, "HSE06, relaxed": 2.3}, "range_in_decades": 0.3, "H's_rate_over_D's": 2.6}, "400 °C": {"prefactor_THz": 4.2, "log10_of_the_rate_per_second": {"r²SCAN": 4.2, "HSE06": 4.5, "DD-PBE0": 4.4, "HISS": 4.4, "HSE06, relaxed": 4.5}, "range_in_decades": 0.2, "H's_rate_over_D's": 2.1}}}, {"hop": "the proton moves to another O", "saddles_on_the_way": 2, "H_moves_Å": [0.88], "film's_change": {"furthest_move": "O by 1.47 Å", "move_over_0.5_Å": "2 O, 1 Ga and 1 Zn", "bonds_broken": "1 In–O and 1 Ga–O", "bonds_made": "1 Ga–O and 2 Zn–O"}, "saddle": {"its_unstable_mode_moves_most": "O", "hydrogen": [{"nearest_O_Å": 0.988, "next_O_Å": 2.13, "between_those_O_Å": 3.11, "nearest_O's_metals": "Ga at 1.93 Å (4 O), Zn at 2.11 Å (5 O), In at 2.19 Å (5 O)", "Bader_charge_e": 0.61}], "moving_O's_metals": "Zn at 1.92 Å (5 O), In at 2.09 Å (6 O), In at 2.39 Å (6 O)", "atoms_within_3.5_Å_of_the_moving_O_xyz": "O 0.00 0.00 0.00; Zn 1.20 -1.44 0.41; In -0.12 2.03 0.49; H 1.48 0.43 -1.46; In -2.38 -0.07 0.02; O -1.80 1.78 -0.98; O -1.85 1.34 1.63; O 0.54 -2.65 -1.12; O -0.41 -0.27 -2.95; O 0.92 1.58 2.38; Ga -0.74 0.51 2.90; Ga -0.76 -1.97 -2.20; O -2.24 -1.80 -1.16; O 2.08 0.72 -2.19; O 2.58 -0.76 1.77; Ga -1.18 1.37 -2.69; O -1.29 -1.21 3.01", "imaginary_wavenumber_cm⁻¹": 48}, "end": {"hydrogen_is": "a hydroxyl", "hydrogen": [{"nearest_O_Å": 0.97, "next_O_Å": 2.4, "between_those_O_Å": 2.73, "nearest_O's_metals": "Ga at 1.94 Å (4 O), Zn at 2.16 Å (6 O), In at 2.19 Å (5 O)", "Bader_charge_e": 0.58}]}, "end_over_the_start_eV": {"r²SCAN": 0.77, "HSE06": 0.81, "DD-PBE0": 0.82, "HISS": 0.85, "HSE06, relaxed": 0.81}, "barrier_eV": {"r²SCAN": 1.13, "HSE06": 1.18, "DD-PBE0": 1.2, "HISS": 1.26, "HSE06, relaxed": 1.18}, "barrier's_range_across_methods": {"eV": 0.13, "percent_of_their_mean": 11}, "zero-point_change_eV": 0.0, "rates": {"100 °C": {"prefactor_THz": 0.53, "log10_of_the_rate_per_second": {"r²SCAN": -3.6, "HSE06": -4.2, "DD-PBE0": -4.5, "HISS": -5.3, "HSE06, relaxed": -4.2}, "range_in_decades": 1.7, "H's_rate_over_D's": 1.0}, "250 °C": {"prefactor_THz": 0.53, "log10_of_the_rate_per_second": {"r²SCAN": 0.8, "HSE06": 0.3, "DD-PBE0": 0.2, "HISS": -0.4, "HSE06, relaxed": 0.3}, "range_in_decades": 1.2, "H's_rate_over_D's": 1.0}, "400 °C": {"prefactor_THz": 0.54, "log10_of_the_rate_per_second": {"r²SCAN": 3.2, "HSE06": 2.9, "DD-PBE0": 2.7, "HISS": 2.3, "HSE06, relaxed": 2.9}, "range_in_decades": 0.9, "H's_rate_over_D's": 1.0}}}]}, {"charge": "−1", "start": {"hydrogen_is": "H on metal", "hydrogen": [{"nearest_O_Å": 2.502, "its_metals": "In at 1.80 Å (4 O), Zn at 1.98 Å (5 O)", "Bader_charge_e": -0.44}]}, "search": "22 relaxations at neighbouring places, 13 NEBs and 17 saddles", "ionising": "It can give electrons to the conduction band, as it becomes a hydroxyl. In r²SCAN the lowest such way found has its top 1.23 eV over the start. That is only an upper bound, and has no rate, since the band lies well over its true edge at this k-point.", "hops": [{"hop": "from H on metal to a hydroxyl", "saddles_on_the_way": 1, "H_moves_Å": [1.23], "film's_change": {"furthest_move": "O by 0.31 Å"}, "saddle": {"its_unstable_mode_moves_most": "H", "hydrogen": [{"nearest_O_Å": 1.288, "next_O_Å": 2.74, "between_those_O_Å": 2.88, "nearest_O's_metals": "Ga at 1.85 Å (4 O), Zn at 2.04 Å (5 O), In at 2.09 Å (5 O)", "Bader_charge_e": 0.12}], "atoms_within_3.5_Å_of_the_moving_H_xyz": "H 0.00 0.00 0.00; O 0.64 0.08 -1.11; In -1.06 0.74 1.48; Zn 0.28 2.08 -1.26; Ga -0.30 -0.82 -2.43; In 2.45 -0.76 -0.49; O -1.99 -0.96 -1.62; O 1.48 -2.27 0.47; Zn -0.49 -2.14 1.86; O -0.39 2.73 0.86; O -1.51 1.85 -1.93; Ga -2.72 0.69 -1.26; O -3.08 0.89 0.54; O 2.19 1.33 2.03; O -2.08 -1.03 2.36; O -1.06 -3.17 0.26; O 1.93 2.71 -0.45; Ga 1.38 2.89 1.32; O 0.37 -2.53 -2.37", "imaginary_wavenumber_cm⁻¹": 1143}, "end": {"hydrogen_is": "a hydroxyl", "hydrogen": [{"nearest_O_Å": 1.02, "next_O_Å": 2.61, "between_those_O_Å": 2.85, "nearest_O's_metals": "Ga at 1.89 Å (4 O), In at 2.15 Å (5 O), Zn at 2.15 Å (6 O)", "Bader_charge_e": 0.46}], "trapped_electrons": {"of_the_highest_filled_level": "In with 4 O has 19% (and gains 0.73 e)"}}, "end_over_the_start_eV": {"r²SCAN": 0.71, "HSE06": 0.78, "DD-PBE0": 0.89, "HISS": 1.13, "HSE06, relaxed": 0.76}, "barrier_eV": {"r²SCAN": 0.87, "HSE06": 0.92, "DD-PBE0": 0.99, "HISS": 1.16, "HSE06, relaxed": 0.93}, "barrier's_range_across_methods": {"eV": 0.29, "percent_of_their_mean": 30}, "zero-point_change_eV": -0.08, "rates": {"100 °C": {"prefactor_THz": 180.0, "log10_of_the_rate_per_second": {"HSE06": 1.8, "DD-PBE0": 0.8, "HISS": -1.4, "HSE06, relaxed": 1.7}, "range_in_decades": 3.2, "H's_rate_over_D's": 2.3}, "250 °C": {"prefactor_THz": 87.0, "log10_of_the_rate_per_second": {"HSE06": 5.0, "DD-PBE0": 4.4, "HISS": 2.7, "HSE06, relaxed": 5.0}, "range_in_decades": 2.3, "H's_rate_over_D's": 1.9}, "400 °C": {"prefactor_THz": 62.0, "log10_of_the_rate_per_second": {"HSE06": 6.9, "DD-PBE0": 6.3, "HISS": 5.1, "HSE06, relaxed": 6.8}, "range_in_decades": 1.8, "H's_rate_over_D's": 1.7}}, "notes": ["At the saddle, in r²SCAN, the highest filled level lies over the conduction edge or within 0.3 eV of it, so in a larger cell the band may take its electrons.", "At the end, in r²SCAN and HSE06, the highest filled level lies over the conduction edge or within 0.3 eV of it, so in a larger cell the band may take its electrons.", "In HISS there is little or no barrier back, so the end wouldn't last."]}, {"hop": "H moves among the metals", "saddles_on_the_way": 1, "H_moves_Å": [6.16], "film's_change": {"furthest_move": "O by 0.68 Å", "move_over_0.5_Å": "1 O and 1 In", "bonds_made": "1 In–O"}, "saddle": {"its_unstable_mode_moves_most": "H", "hydrogen": [{"nearest_O_Å": 2.311, "its_metals": "Ga at 1.68 Å (4 O)", "Bader_charge_e": -0.47}], "atoms_within_3.5_Å_of_the_moving_H_xyz": "H 0.00 0.00 0.00; Ga -1.07 0.76 1.05; O -0.36 2.28 0.00; O -1.95 -0.96 1.16; In -0.16 -0.12 -2.46; O 1.78 -1.21 -1.34; O -1.18 -1.69 -1.62; O -0.15 1.11 2.67; In 1.65 2.33 -0.53; Ga 2.86 -0.81 0.11; In 0.15 -2.95 -0.66; O 2.87 1.01 0.46; O 1.52 1.17 -2.56; Zn 1.01 -1.83 2.66; O 0.03 -3.14 1.42; O 2.60 -1.51 1.77", "imaginary_wavenumber_cm⁻¹": 160}, "end": {"hydrogen_is": "H on metal", "hydrogen": [{"nearest_O_Å": 2.561, "its_metals": "Zn at 1.61 Å (4 O), Zn at 1.75 Å (4 O)", "Bader_charge_e": -0.42}]}, "end_over_the_start_eV": {"r²SCAN": 0.08, "HSE06": 0.17, "DD-PBE0": 0.18, "HISS": 0.22, "HSE06, relaxed": 0.17}, "barrier_eV": {"r²SCAN": 0.96, "HSE06": 1.07, "DD-PBE0": 1.11, "HISS": 1.23, "HSE06, relaxed": 1.08}, "barrier's_range_across_methods": {"eV": 0.26, "percent_of_their_mean": 24}, "zero-point_change_eV": -0.04, "rates": {"100 °C": {"prefactor_THz": 12.0, "log10_of_the_rate_per_second": {"r²SCAN": 0.1, "HSE06": -1.4, "DD-PBE0": -2.0, "HISS": -3.5, "HSE06, relaxed": -1.5}, "range_in_decades": 3.6, "H's_rate_over_D's": 1.2}, "250 °C": {"prefactor_THz": 10.0, "log10_of_the_rate_per_second": {"r²SCAN": 3.7, "HSE06": 2.6, "DD-PBE0": 2.3, "HISS": 1.2, "HSE06, relaxed": 2.6}, "range_in_decades": 2.6, "H's_rate_over_D's": 1.2}, "400 °C": {"prefactor_THz": 9.2, "log10_of_the_rate_per_second": {"r²SCAN": 5.7, "HSE06": 4.9, "DD-PBE0": 4.6, "HISS": 3.8, "HSE06, relaxed": 4.9}, "range_in_decades": 2.0, "H's_rate_over_D's": 1.1}}}]}], "note_on_the_runs": "A run of rough relaxations has up to four, with the time of all and the steps of the longest.", "run_times": ["rough r²SCAN relaxations of a search, in our DFT code, 5 runs (169 atoms): 277 to 2,303 s each on 4 vCPUs (AMD EPYC, Intel Xeon).", "rough r²SCAN bands, with their saddles and descents, in our DFT code, 45 runs (169 atoms): 218 to 2,664 s each on 8 vCPUs (AMD EPYC, Intel Xeon).", "r²SCAN saddle search and single point, in our DFT code, 6 runs (169 atoms): 246 to 1,101 s each on 8 vCPUs (AMD EPYC, Intel Xeon).", "single points in HSE06, DD-PBE0, HISS, with the search for lower states, in our DFT code, 6 runs (169 atoms): 41 to 78 s each on one H100.", "HSE06 saddle search and single point, in our DFT code, 3 runs (169 atoms): 28 to 67 s each on one H100.", "r²SCAN relaxation and single point, in our DFT code, 5 runs (169 atoms): 215 to 747 s each on 8 vCPUs (AMD EPYC, Intel Xeon).", "HSE06 relaxation and single point, in our DFT code, 3 runs (169 atoms): 23 to 25 s each on one H100.", "the whole cell's rough r²SCAN force constants, by finite differences, in our DFT code, 4 runs (169 atoms): 200 to 260 s each on one H100.", "rough r²SCAN relaxations of a search, in our DFT code, 5 runs (169 atoms): 397 to 545 s each on 8 vCPUs (AMD EPYC, Intel Xeon).", "single points in HSE06, DD-PBE0, HISS, with the search for lower states, in our DFT code, 4 runs (169 atoms): 43 to 114 s each on one H200.", "HSE06 saddle search and single point, in our DFT code, 2 runs (169 atoms): 31 to 39 s each on one H200.", "HSE06 relaxation and single point, in our DFT code, 2 runs (169 atoms): 24 to 37 s each on one H200.", "the whole cell's rough r²SCAN force constants, by finite differences, in our DFT code, 3 runs (169 atoms): 169 to 206 s each on one H200."]}